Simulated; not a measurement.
{"formula": "Sr3Sc2O6", "space_group": "I4/mmm", "property": "point defect", "of": {"defect": "Sc vacancy"}, "method": {"name": "r²SCAN supercell at one k-point, searched from several starting structures in PBEsol, corrected for its size, and set against HSE06's band edges", "program": "VASP 6.6.1, with our DFT code for the band edges and the permittivity, and pydefect 0.10.1 for the correction"}, "notes": ["Charges from +3 to −3 were calculated, in a supercell of 99 atoms whose images lie 12.2 Å apart. There, at one mean-value k-point, away from Γ, VASP relaxed 37 defect structures with PBEsol, and then, with r²SCAN, the best at each charge that the defect held. A relaxation stops, often at its first step in the second functional, once it is predicted to gain under 4 meV more in the first or 8 meV in the second, and that gain is counted. One that runs out of steps may have up to 50 meV left. The size correction (after Kumagai and Oba) uses a static permittivity of 14 to 30 by axis.", "Only the nearest neighbours are listed, so longer bonds may be left out.", "The remaining notes are on the crystal's structure and ground state.", "The gap in r²SCAN is typically 20 to 30% too narrow, by our tests."], "caution": "Some of these results are doubtful; see the notes after them.", "structure": {"cell": {"a": 4.056, "c": 20.066}, "sites": [["Sr", "2a", 0, 0, 0], ["Sr", "4e", 0, 0, 0.1811], ["Sc", "4e", 0, 0, 0.3986], ["O", "4e", 0, 0, 0.3013], ["O", "8g", 0, 0.5, 0.0826]], "relaxed_in": "r²SCAN", "starting_structure": "a calculated one, made by putting other elements into a structure from the Materials Project or the Crystallography Open Database and relaxing it with the learned potential PET-OMat"}, "values": {"stable_charges": null, "transition_levels": null, "formation_energy_with_fermi_level_at_valence_band_top_eV": null, "formation_energy_with_fermi_level_in_mid_gap_eV": null}, "ground_state": {"method": "r²SCAN", "program": "our DFT code", "energy_above_hull_meV_per_atom": 35, "magnetic_order": "none"}, "notes_on_the_results": {"notes": ["The band edges are HSE06's, by our DFT code, 4.0 eV apart. Aligned by the mean electrostatic potential, HSE06's valence-band top lies 0.74 eV below r²SCAN's, and its conduction-band bottom 0.31 eV above r²SCAN's, whose gap is 3.00 eV with the supercell's settings. Unless it is said below, a deep level stays put while those edges move, so its depth changes by that edge's shift.", "The defect's levels aren't settled, since at a charge of +1 a run didn't finish or didn't settle.", "The study goes on without counting those runs of the defect, so none of the numbers below is settled. As the Fermi level rises through the gap, the defect's charge goes from +3 to +1, then −1, then −2, then −3. (+3/+1) lies 0.32 eV above the valence-band top and 3.73 eV below the conduction-band bottom. It takes more than one electron at once, but there the charge +2 lies 0.06 eV higher, so near that a negative U isn't shown. (+1/−1) lies 0.72 eV above the valence-band top and 3.33 eV below the conduction-band bottom. It takes more than one electron at once, but there the charge 0 lies 0.04 eV higher, so near that a negative U isn't shown. (−1/−2) isn't settled: it comes out 0.98 eV above the valence-band top and 3.06 eV below the conduction-band bottom, but would move towards the trapped hole's level by as much as that one is too deep. The crossing (−1/−3) doesn't depend on that, and lies 1.09 eV above the valence-band top. (−2/−3) lies 1.20 eV above the valence-band top and 2.84 eV below the conduction-band bottom: its hole traps itself on a single O (one with 5 Sr neighbours). That comes from the closed shell's own orbital, counted from the band edge, which avoids the self-interaction that spreads such a carrier. This level moves with that edge, so HSE06's shift is no part of its depth.", "At a charge of −3, its 5 nearest O (at first 1.95 to 2.06 Å away) move about 0.2 Å outwards. At a charge of −1, one O atom nearby moves 2.8 Å, into the empty site, and then has 1 O at 1.48 Å. At a charge of +1, one O atom nearby moves 1.7 Å towards the site, and then has 2 O at 1.47 Å. At a charge of +3, one O atom nearby moves 1.8 Å, into the empty site, and then has 2 O at 1.38 to 1.62 Å, while one other O atom moves 1.2 Å towards the site, and 4 atoms have between them formed 2 O–O bonds of 1.39 Å. At a charge of −2 the defect has the trapped hole. 84% of its orbital is on one O, with 8% on one Sr nearby. The O's 5 bonds to Sr, of 2.33 to 2.60 Å, lengthen by between 0.06 and 0.18 Å.", "Formation energy, not settled: 0.95 eV with the Fermi level in mid-gap (2.76 eV at the valence-band top and −5.12 eV at the conduction-band bottom), under the conditions of growth that favour the defect most, with a chemical potential, counted from the element at 0 K, of −8.14 eV for Sc, in equilibrium with O₂ gas at 1000 K and 1 bar, solid SrO from the Materials Project and solid SrSc₂O₄ from the Materials Project. Under the conditions that favour it least, it costs 7.28 eV more. Where the energy is below zero, the defect would form until it had moved the Fermi level. These energies put the crystal 35 meV per atom above its competing phases of other formulas, so it is taken as level with them, which narrows the chemical potentials' range or fixes them.", "At a charge of −2 the defect can capture an electron from the conduction-band bottom, which frees 2.84 eV. Its luminescence isn't settled, since its levels aren't, so these numbers are only for information. The atoms then move, by 3.6 amu^½ Å in mass-weighted distance, and give 1.06 eV to phonons, so the emission peaks at 1.78 eV. Of that relaxation, 0.35 eV is the correction for the cell's size, mostly for the ions' polarisation beyond it. The motion and its forces are only those within the cell. By the forces that set off that motion, the phonons' mean energy is 37 meV, and so the Huang–Rhys factor is 29. That makes the band 0.47 eV wide at half its height in the cold, and 0.60 eV at 300 K. The two states' parabolas cross 0.75 eV up, which is the classical barrier to capture without light. Any error in HSE06's gap passes into these energies.", "At a charge of +1 at least one starting structure didn't settle, or rearranged the whole cell, and is left out. At a charge of −1 or above, the vacancy's holes can bond the anions around it in many ways. So further starting structures brought those anions together, or moved one towards the empty site. The most promising new structures, if any, were also relaxed in r²SCAN, and count where it finds them clearly lower. A still lower one isn't ruled out."], "on_the_method": {"known_error": "This sort of defect wasn't checked systematically, but donors' levels deeper than 0.1 eV were 0.4 eV from measured ones on average, and anion vacancies' 0.6 eV; formation energies were 0.5 eV off for Schottky and Frenkel pairs, nearly all in halides, and a like calculation of neutral oxygen vacancies was 0.8 eV off."}}, "run_times": {"this_property": ["Our DFT code, r²SCAN single point (11 atoms, 64 k-points): 7 s on 4 vCPUs (AMD EPYC).", "Our DFT code, HSE06 single point with band energies (11 atoms, 49 k-points, bands at 2 k-points): 30 s on 16 vCPUs (AMD EPYC).", "Our DFT code, r²SCAN single point with band energies (11 atoms, 147 k-points, bands at 4 k-points): 10 s on 4 vCPUs (AMD EPYC).", "Our DFT code, r²SCAN DFPT Γ-point phonons, permittivity and Born charges with their ground state (11 atoms, 64 k-points, further k-points of its own for the field's response): 15 s on 16 vCPUs (AMD EPYC).", "pydefect, finite-size charge corrections, 44 runs: 2 to 4 s each on 4 vCPUs, summing to 2.0 min.", "Its runs, timed or not, include those on the perfect crystal, and any on an element, but not those behind its hull of competing phases."]}}